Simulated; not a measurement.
{"material": "amorphous SiO₂/largely crystalline HfO₂ with an oxide layer of 50% Sr and 50% Ta", "family": "dipole layers between amorphous silica and largely crystalline hafnia", "design": {"dopant": "Ta", "codopant": "Sr", "share": 50}, "added_cations_1e14_per_cm2": {"Sr": 3.63, "Ta": 3.63}, "method": "Learned potentials made this structure. NEP89 quenched the two films, and PET-MAD relaxed them, and then, with every mass set to 25 u, melted the middle of the stack at 5000 K, held it at 3200 K for 4.5 ps, cooled it to 1400 K in 9 ps and then to 100 K, and relaxed it. r²SCAN at 500 eV (PAW, Γ point, dipole correction) then relaxed it for up to 12 steps, towards 0.12 eV/Å. Atoms tagged 0 stayed where the potentials put them, and those tagged 2 moved as one body. The undoped stacks' and crystalline oxides' values were calculated beforehand in the DFT code, with the same PAW files. A threshold shift is the vacuum step of a blank, which is the same stack with a layer of HfO₂, less this stack's.", "check_against_measurements": "This method missed its check: for six elements, differences between mean shifts were 0.32 V off, where 0.25 was allowed and predicting no change gives 0.44. That supports a large change's direction, and not its size. The other quantities are unchecked. Measured with Sr alone, in other stacks: the most negative of five caps of unknown dose (Kirsch et al., Applied Physics Letters, 2008), whose shifts were 0.25 to 0.6 V in size (Sivasubramani et al., VLSI Symposium 2007).", "limits": "There is no silicon channel, gate metal or fixed charge, and the layer was put at the interface by hand. The potentials have no explicit long-range electrostatics. PET-MAD's energies favour large dipoles more than r²SCAN's do, so it probably exaggerates differences between layers. The slab's free faces can set its gap. The melt's height is fixed by an assumed volume for each oxide, which the added thickness mostly repeats.", "note": "This is one small glass. Its step scatters from glass to glass by 0.6 to 1.2 V, depending on the layer, so only the mean of many is a prediction. A state's shares are as the DFT code divides it among the atoms, and another division would give other shares.", "zero_of_the_shifts": "The blank only adds HfO₂ to HfO₂, which should shift nothing, yet its vacuum step lies 0.26 ± 0.05 V from that of the stack with no layer, for an unknown cause. So the zero of these shifts is unsure by about that much, and those from the blank were mostly more negative than the measured ones.", "threshold_shift_of_all_cells_V": {"mean": -0.627, "standard_error": 0.074, "cells": 128, "mean_from_the_stack_with_no_layer": -0.362}, "r2SCAN": {"vacuum_step_hafnia_less_silica_eV": -1.406, "slab_gap_eV": 3.919, "highest_filled_state_shares": {"Si": 0.04, "O": 0.95, "Hf": 0.0, "Ta": 0.0, "Sr": 0.01}, "lowest_empty_state_shares": {"Si": 0.0, "O": 0.39, "Hf": 0.59, "Ta": 0.02, "Sr": 0.0}, "threshold_shift_V": -0.138, "largest_force_left_eV_per_angstrom": 0.119, "dopants": {"Sr": {"effective_coordination_number": 5.82, "oxygen_bond_angstrom": 2.54, "share_of_its_oxygens_on_Si": 0.5, "share_of_its_oxygens_on_Hf": 0.3}, "Ta": {"effective_coordination_number": 4.65, "oxygen_bond_angstrom": 1.937, "share_of_its_oxygens_on_Si": 0.11, "share_of_its_oxygens_on_Hf": 0.63}}, "Si_O_Si_bridges": 45, "oxygens_on_one_Si": 6, "O_O_bonds": 0}, "structure_from_the_learned_potentials": {"cell_angstrom": [10.5, 10.5, 29.0], "elements": "Si O Si Si Si O O O O Si O O Si O O O O O Si O O Si O O Si Si O Si O Si O O O O Si O O Si O Si O O O Si Si O Si Si Si O Si O O O Si O O O O O O O O Si O O O O O Si O O Hf O Hf O O O O O O Hf O O O Hf Hf O Hf O O Hf Hf Hf O O Hf O Hf O O Hf Hf Hf O Hf O O O Hf O O Hf Hf Hf O O O O O O Hf O O Hf O O O O O O O O O O Hf O O Hf Hf O O O O O O O Ta O O Ta O Ta Sr O O O Sr Ta O O O O Sr O Sr", "tags": "0000100111000100000111001101100111011011100001101100001110011011110010002212121222122121222221112111211221222211221221211221112222211111121111111111111111111111111111", "positions_angstrom": [[8.664, 9.329, 6.134], [10.185, 8.838, 6.074], [7.684, 6.596, 5.988], [7.259, 2.282, 8.414], [7.959, 8.756, 11.486], [2.057, 10.131, 6.056], [5.978, 1.662, 7.62], [2.473, 5.82, 11.295], [4.285, 7.542, 11.843], [2.762, 2.344, 9.006], [9.453, 3.037, 5.141], [3.985, 9.291, 7.531], [4.941, 5.082, 6.161], [10.218, 10.336, 9.451], [10.035, 4.465, 7.39], [1.264, 8.725, 8.119], [8.048, 9.364, 7.655], [1.68, 3.224, 8.187], [7.469, 8.053, 8.454], [4.463, 10.013, 12.878], [3.539, 7.33, 9.34], [1.256, 2.147, 11.727], [6.226, 5.941, 5.644], [8.746, 0.332, 5.524], [5.199, 4.368, 9.102], [3.826, 6.495, 10.696], [8.416, 2.32, 7.298], [9.273, 0.741, 10.402], [4.11, 3.191, 9.244], [5.539, 1.998, 6.074], [4.389, 0.881, 5.804], [10.392, 5.781, 12.103], [0.179, 7.953, 10.622], [8.042, 1.507, 9.641], [3.386, 0.126, 6.845], [2.239, 1.944, 10.479], [0.451, 4.88, 9.804], [2.026, 5.938, 6.008], [10.245, 1.719, 11.306], [4.99, 9.038, 11.741], [6.683, 3.683, 9.047], [6.88, 1.986, 5.151], [7.811, 8.13, 5.386], [4.512, 8.522, 8.832], [0.859, 4.606, 8.304], [8.562, 10.252, 11.482], [1.288, 1.736, 14.734], [1.22, 8.806, 6.498], [1.038, 5.058, 11.266], [4.962, 5.37, 10.372], [9.922, 4.499, 5.761], [8.8, 5.603, 5.366], [1.813, 5.718, 7.609], [5.887, 7.891, 8.313], [10.357, 7.406, 12.133], [1.311, 3.72, 12.1], [6.539, 8.828, 12.226], [4.932, 5.23, 7.764], [3.539, 5.602, 5.542], [2.05, 9.661, 10.65], [0.532, 3.158, 14.796], [0.9, 5.006, 5.245], [4.932, 9.428, 10.15], [0.897, 9.177, 9.689], [7.871, 8.116, 10.006], [8.816, 7.808, 12.476], [4.967, 3.49, 5.85], [1.839, 7.519, 5.755], [0.718, 7.729, 13.444], [8.409, 1.913, 5.727], [7.998, 6.759, 7.602], [3.024, 1.074, 8.088], [6.143, 5.294, 22.333], [7.255, 3.544, 22.043], [4.544, 0.082, 19.71], [9.976, 0.042, 21.845], [0.557, 5.353, 16.349], [7.585, 1.795, 23.857], [8.518, 10.293, 17.908], [4.776, 1.792, 23.809], [9.975, 3.537, 21.841], [3.479, 0.041, 23.432], [3.814, 2.99, 17.765], [2.006, 0.041, 22.04], [7.256, 0.046, 22.044], [1.814, 8.91, 18.412], [0.891, 1.791, 22.322], [0.654, 5.211, 20.125], [0.893, 8.791, 22.325], [2.334, 8.792, 23.855], [2.334, 1.794, 23.848], [8.731, 3.542, 23.43], [0.893, 5.29, 22.323], [9.942, 3.561, 19.712], [8.594, 1.876, 19.528], [3.194, 10.438, 18.098], [6.144, 8.796, 22.331], [5.969, 8.42, 16.483], [9.731, 7.073, 19.716], [8.571, 8.809, 19.91], [4.727, 0.044, 21.849], [4.351, 7.066, 19.812], [1.872, 5.355, 18.098], [8.73, 0.044, 23.432], [7.587, 5.293, 23.859], [2.161, 1.722, 18.152], [10.028, 1.792, 23.802], [4.777, 5.293, 23.808], [2.005, 7.041, 22.041], [6.14, 1.795, 22.332], [8.802, 4.025, 17.908], [3.908, 7.277, 14.898], [3.479, 7.041, 23.433], [3.477, 3.541, 23.432], [9.729, 0.134, 19.734], [9.974, 7.04, 21.841], [4.777, 8.791, 23.805], [3.27, 8.772, 19.995], [2.334, 5.291, 23.854], [5.804, 1.763, 20.248], [6.267, 3.494, 18.35], [8.733, 7.042, 23.433], [7.587, 8.798, 23.859], [0.572, 1.814, 20.198], [4.681, 3.414, 19.73], [3.393, 5.258, 19.513], [4.726, 7.042, 21.848], [10.029, 5.29, 23.798], [4.726, 3.542, 21.85], [2.006, 3.543, 22.037], [10.029, 8.787, 23.801], [3.376, 5.25, 16.682], [0.598, 8.941, 20.1], [5.839, 8.833, 20.131], [0.926, 3.467, 18.124], [7.054, 8.757, 18.441], [0.832, 7.044, 18.438], [7.255, 7.045, 22.048], [7.38, 1.738, 17.848], [7.203, 5.34, 18.594], [6.075, 0.146, 18.247], [0.438, 8.864, 16.599], [8.666, 4.777, 15.226], [5.876, 5.207, 20.229], [8.378, 7.054, 18.033], [1.829, 1.525, 13.145], [5.931, 5.344, 16.418], [9.815, 3.86, 16.198], [9.102, 1.85, 16.51], [5.839, 6.947, 18.461], [9.796, 10.337, 16.297], [3.303, 1.81, 19.87], [4.696, 6.955, 16.48], [2.172, 9.532, 13.061], [3.34, 7.51, 17.811], [0.58, 0.284, 18.145], [8.607, 5.34, 20.03], [6.086, 10.171, 14.788], [4.937, 3.639, 16.291], [6.158, 2.129, 16.144], [2.23, 1.597, 16.023], [0.272, 0.47, 14.753], [4.151, 3.628, 14.691], [2.338, 5.29, 14.417], [8.481, 9.488, 15.36], [9.458, 7.153, 15.386]]}, "structure_after_r2SCAN": {"cell_angstrom": [10.5, 10.5, 29.0], "elements": "Si O Si Si Si O O O O Si O O Si O O O O O Si O O Si O O Si Si O Si O Si O O O O Si O O Si O Si O O O Si Si O Si Si Si O Si O O O Si O O O O O O O O Si O O O O O Si O O Hf O Hf O O O O O O Hf O O O Hf Hf O Hf O O Hf Hf Hf O O Hf O Hf O O Hf Hf Hf O Hf O O O Hf O O Hf Hf Hf O O O O O O Hf O O Hf O O O O O O O O O O Hf O O Hf Hf O O O O O O O Ta O O Ta O Ta Sr O O O Sr Ta O O O O Sr O Sr", "tags": "0000100111000100000111001101100111011011100001101100001110011011110010002212121222122121222221112111211221222211221221211221112222211111121111111111111111111111111111", "positions_angstrom": [[8.664, 9.329, 6.134], [10.185, 8.838, 6.074], [7.684, 6.596, 5.988], [7.259, 2.282, 8.414], [7.875, 8.834, 11.469], [2.057, 10.131, 6.056], [5.978, 1.662, 7.62], [2.433, 5.927, 11.262], [4.36, 7.568, 11.8], [2.774, 2.344, 8.994], [9.453, 3.037, 5.141], [3.985, 9.291, 7.531], [4.941, 5.082, 6.161], [10.204, 10.35, 9.38], [10.035, 4.465, 7.39], [1.264, 8.725, 8.119], [8.048, 9.364, 7.655], [1.68, 3.224, 8.187], [7.469, 8.053, 8.454], [4.279, 10.131, 12.726], [3.54, 7.331, 9.324], [1.194, 2.196, 11.595], [6.226, 5.941, 5.644], [8.746, 0.332, 5.524], [5.2, 4.37, 9.103], [3.838, 6.52, 10.688], [8.416, 2.32, 7.298], [9.259, 0.742, 10.336], [4.113, 3.192, 9.24], [5.539, 1.998, 6.074], [4.389, 0.881, 5.804], [10.401, 5.82, 12.103], [0.04, 7.933, 10.522], [7.978, 1.456, 9.625], [3.386, 0.126, 6.845], [2.246, 1.884, 10.441], [0.382, 4.983, 9.754], [2.026, 5.938, 6.008], [10.186, 1.828, 11.134], [4.898, 9.122, 11.678], [6.687, 3.687, 9.044], [6.88, 1.986, 5.151], [7.811, 8.13, 5.386], [4.512, 8.522, 8.832], [0.859, 4.606, 8.304], [8.642, 10.251, 11.469], [0.816, 1.978, 14.48], [1.22, 8.806, 6.498], [1.02, 5.138, 11.186], [4.942, 5.362, 10.377], [9.922, 4.499, 5.761], [8.8, 5.603, 5.366], [1.813, 5.718, 7.609], [5.887, 7.891, 8.313], [10.222, 7.445, 12.043], [1.319, 3.768, 11.929], [6.461, 9.061, 12.177], [4.932, 5.23, 7.764], [3.539, 5.602, 5.542], [1.934, 9.6, 10.725], [0.063, 3.408, 14.462], [0.9, 5.006, 5.245], [4.867, 9.496, 10.094], [0.843, 9.166, 9.673], [7.8, 8.165, 10.009], [8.654, 7.764, 12.401], [4.967, 3.49, 5.85], [1.839, 7.519, 5.755], [0.504, 7.863, 13.365], [8.409, 1.913, 5.727], [7.998, 6.759, 7.602], [3.024, 1.074, 8.088], [5.532, 5.626, 21.933], [6.644, 3.876, 21.643], [3.959, 0.414, 19.331], [9.365, 0.374, 21.445], [-0.007, 5.63, 16.005], [6.975, 2.127, 23.457], [7.923, 10.623, 17.535], [4.166, 2.124, 23.409], [9.364, 3.869, 21.441], [2.868, 0.373, 23.032], [3.198, 3.333, 17.427], [1.396, 0.373, 21.64], [6.646, 0.378, 21.643], [1.241, 9.234, 18.045], [0.281, 2.123, 21.922], [0.058, 5.526, 19.721], [0.282, 9.123, 21.924], [1.724, 9.124, 23.454], [1.723, 2.126, 23.448], [8.12, 3.874, 23.03], [0.282, 5.622, 21.923], [9.324, 3.885, 19.317], [8.007, 2.211, 19.154], [2.591, 10.778, 17.791], [5.533, 9.128, 21.931], [5.445, 8.762, 16.095], [9.153, 7.401, 19.314], [7.965, 9.122, 19.525], [4.116, 0.376, 21.449], [3.762, 7.414, 19.415], [1.272, 5.637, 17.749], [8.12, 0.376, 23.032], [6.977, 5.625, 23.459], [1.538, 2.049, 17.896], [9.418, 2.124, 23.401], [4.167, 5.625, 23.407], [1.394, 7.373, 21.641], [5.53, 2.127, 21.932], [8.216, 4.351, 17.504], [3.291, 7.692, 14.57], [2.869, 7.373, 23.033], [2.866, 3.873, 23.032], [9.113, 0.444, 19.352], [9.363, 7.372, 21.441], [4.166, 9.123, 23.404], [2.661, 9.089, 19.658], [1.723, 5.623, 23.453], [5.236, 2.102, 19.83], [5.666, 3.851, 17.952], [8.122, 7.374, 23.032], [6.976, 9.13, 23.458], [-0.009, 2.139, 19.792], [4.089, 3.765, 19.345], [2.801, 5.604, 19.146], [4.115, 7.374, 21.448], [9.418, 5.622, 23.398], [4.115, 3.874, 21.449], [1.395, 3.875, 21.636], [9.418, 9.119, 23.4], [2.846, 5.614, 16.367], [-0.017, 9.258, 19.707], [5.238, 9.162, 19.726], [0.31, 3.77, 17.75], [6.469, 9.086, 18.042], [0.293, 7.355, 18.064], [6.644, 7.377, 21.648], [6.78, 2.071, 17.494], [6.625, 5.674, 18.202], [5.48, 0.471, 17.845], [-0.043, 9.186, 16.24], [8.154, 5.02, 14.795], [5.29, 5.544, 19.833], [7.824, 7.38, 17.63], [1.613, 1.603, 13.059], [5.366, 5.692, 15.998], [9.265, 4.111, 15.808], [8.522, 2.153, 16.141], [5.272, 7.274, 18.063], [9.282, 10.652, 15.958], [2.726, 2.152, 19.552], [4.156, 7.314, 16.107], [2.039, 9.603, 13.173], [2.831, 7.922, 17.435], [-0.034, 0.6, 17.785], [8.017, 5.67, 19.636], [5.765, 10.637, 14.52], [4.352, 3.984, 15.961], [5.591, 2.479, 15.796], [1.667, 1.828, 15.811], [-0.293, 0.79, 14.412], [3.559, 3.918, 14.375], [1.77, 5.626, 14.15], [8.0, 9.739, 15.039], [8.926, 7.423, 15.1]]}, "run_times": ["melt and quench of 2 cells with the learned potential PET-MAD, 64 runs (166 atoms): 3,141 to 6,192 s each on 4 vCPUs (AMD EPYC).", "r²SCAN relaxation, 128 runs (166 atoms): 117 to 1,399 s each on 16 vCPUs (AMD EPYC, Intel Xeon).", "HSE06 single point, 4 runs (166 atoms): 472 to 750 s each on 16 vCPUs (AMD EPYC, Intel Xeon)."]}